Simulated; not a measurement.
{"series": "Exchange of Cl in MoCl6 with a co-reactant, in the gas", "what_changes": "the co-reactant", "about": "These values are gathered from the members' own records, and the series may have further members that aren't given here. A pair of members is compared in the methods that have both. The methods disagree on it if two put it in opposite orders, each by more than any stated margin, and it's otherwise too close to tell if one is within that margin. Signs are counted likewise. A percentage is null where the mean size is within the margin. Agreement between methods doesn't show that they're right.", "quantities": [{"quantity": "the reaction's enthalpy at 298 K, in kJ/mol", "methods_and_checks": ["Single points, in Gaussian bases, on PBE0-D3(BJ) structures, with shared vibrational and spin–orbit terms. CCSD(T) is in a triple-zeta basis, with MP2's correction to quadruple zeta. A member may never have been made. The check that follows covers only the members that are marked as within it. On 30 measured exchange enthalpies (nearly all the mean, per ligand, of replacing all of a centre's halides, methyls or hydrides with HF or water), ωB97M-V is off by a mean of 5 kJ/mol (11%), and passes the marks that were set beforehand."], "members": [{"member": "NH3, which leaves NH2 on the centre and gives H–Cl", "ωB97M-V": -17.6, "PBE0-D3(BJ)": 0.0, "r²SCAN-D4": 9.9, "ωB97M(2)": -13.0, "CCSD(T)": -25.1}, {"member": "H2O, which leaves OH on the centre and gives H–Cl", "ωB97M-V": -18.0, "PBE0-D3(BJ)": -0.2, "r²SCAN-D4": -2.3, "ωB97M(2)": -10.0, "CCSD(T)": -11.3}], "agreement": {"margin": 4.0, "all methods": {"on_each_member's_sign": {"agree": 0, "disagree": 1, "too_close_to_tell": 1}, "on_each_pair's_order": {"agree": 0, "disagree": 1}}, "PBE0-D3(BJ) against ωB97M-V": {"on_each_member's_sign": {"agree": 0, "disagree": 0, "too_close_to_tell": 2}, "on_each_pair's_order": {"agree": 0, "disagree": 0, "too_close_to_tell": 1}, "mean_difference": 17.7, "mean_absolute_difference_as_percent_of_the_mean_size": 99.4, "mean_absolute_difference_in_changes_between_members_as_percent_of_their_mean_size": null}, "r²SCAN-D4 against ωB97M-V": {"on_each_member's_sign": {"agree": 0, "disagree": 1, "too_close_to_tell": 1}, "on_each_pair's_order": {"agree": 0, "disagree": 0, "too_close_to_tell": 1}, "mean_difference": 21.6, "mean_absolute_difference_as_percent_of_the_mean_size": 121.3, "mean_absolute_difference_in_changes_between_members_as_percent_of_their_mean_size": null}, "ωB97M(2) against ωB97M-V": {"on_each_member's_sign": {"agree": 2, "disagree": 0}, "on_each_pair's_order": {"agree": 0, "disagree": 0, "too_close_to_tell": 1}, "mean_difference": 6.3, "mean_absolute_difference_as_percent_of_the_mean_size": 35.4, "mean_absolute_difference_in_changes_between_members_as_percent_of_their_mean_size": null}, "CCSD(T) against ωB97M-V": {"on_each_member's_sign": {"agree": 2, "disagree": 0}, "on_each_pair's_order": {"agree": 0, "disagree": 0, "too_close_to_tell": 1}, "mean_difference": -0.4, "mean_absolute_difference_as_percent_of_the_mean_size": 39.9, "mean_absolute_difference_in_changes_between_members_as_percent_of_their_mean_size": null}}}, {"quantity": "the saddle point's enthalpy over the separate reactants at 298 K, in kJ/mol", "methods_and_checks": ["Single points, in Gaussian bases, on PBE0-D3(BJ) structures, with shared vibrational and spin–orbit terms. CCSD(T) is in a triple-zeta basis, with MP2's correction to quadruple zeta. A member may never have been made. The check that follows covers only the members that are marked as within it. A check on 9 measured activation energies (of β-hydride elimination from alkyls of B, Al and Ga, and of the decay of SiH4, Si2H6 and GeH4) missed its marks, as only 5 gave a saddle in PBE0. With ωB97M-V added for such saddles, 9 of the same cases give one, and ωB97M-V is off by a mean of 10 kJ/mol (6.3%), and most on Si2H6, whose saddle lies under its products. Its changes between like molecules are 83% off, and too few are clear for a verdict. Any complex of the two reactants isn't calculated here. Where a Lewis acid meets a base such as NH3 or H2O, the barrier from their complex can be higher by 100 kJ/mol or more."], "members": [{"member": "NH3, which leaves NH2 on the centre and gives H–Cl", "ωB97M-V": 49.8, "PBE0-D3(BJ)": 47.6, "r²SCAN-D4": 48.2, "ωB97M(2)": 56.7, "CCSD(T)": 53.0}, {"member": "H2O, which leaves OH on the centre and gives H–Cl", "ωB97M-V": 62.7, "PBE0-D3(BJ)": 69.4, "r²SCAN-D4": 65.6, "ωB97M(2)": 73.8, "CCSD(T)": 73.5}], "agreement": {"margin": 4.0, "all methods": {"on_each_member's_sign": {"agree": 2, "disagree": 0}, "on_each_pair's_order": {"agree": 1, "disagree": 0}}, "PBE0-D3(BJ) against ωB97M-V": {"on_each_member's_sign": {"agree": 2, "disagree": 0}, "on_each_pair's_order": {"agree": 1, "disagree": 0}, "mean_difference": 2.25, "mean_absolute_difference_as_percent_of_the_mean_size": 7.9, "mean_absolute_difference_in_changes_between_members_as_percent_of_their_mean_size": 69.0}, "r²SCAN-D4 against ωB97M-V": {"on_each_member's_sign": {"agree": 2, "disagree": 0}, "on_each_pair's_order": {"agree": 1, "disagree": 0}, "mean_difference": 0.65, "mean_absolute_difference_as_percent_of_the_mean_size": 4.0, "mean_absolute_difference_in_changes_between_members_as_percent_of_their_mean_size": 34.9}, "ωB97M(2) against ωB97M-V": {"on_each_member's_sign": {"agree": 2, "disagree": 0}, "on_each_pair's_order": {"agree": 1, "disagree": 0}, "mean_difference": 9.0, "mean_absolute_difference_as_percent_of_the_mean_size": 16.0, "mean_absolute_difference_in_changes_between_members_as_percent_of_their_mean_size": 32.6}, "CCSD(T) against ωB97M-V": {"on_each_member's_sign": {"agree": 2, "disagree": 0}, "on_each_pair's_order": {"agree": 1, "disagree": 0}, "mean_difference": 7.0, "mean_absolute_difference_as_percent_of_the_mean_size": 12.4, "mean_absolute_difference_in_changes_between_members_as_percent_of_their_mean_size": 58.9}}}]}